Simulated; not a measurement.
{"formula": "Li2VO2F", "space_group": "C2/m", "property": "band gap", "method": {"name": "HSE06, without phonons or spin–orbit coupling", "program": "dft", "known_error": "In our tests on seven magnetic oxides of Ti or V, HSE06's gap was 0.9 to 2.2 eV wider than the measured one."}, "notes": ["Whether the gap is direct is judged in the zone of the magnetic cell, which is twice as large as the crystal's primitive cell and folds its bands.", "Excitations within a partly filled d shell can absorb light far below this gap.", "The remaining notes are on the crystal's structure and ground state.", "r²SCAN+U can choose the wrong magnetic order, or give one to a crystal that really has none.", "With a U, an order of the d orbitals can distort a crystal far more than it really does."], "caution": "The crystal's structure or ground state is in some doubt; see the notes after the results.", "values": {"band_gap_eV": 2.54, "gap_type": "indirect", "least_direct_gap_eV": 3.03, "sizes_of_the_largest_moments_within_atomic_spheres_μB": {"V": 1.49}}, "structure": {"cell": {"a": 5.044, "b": 2.892, "c": 7.137, "beta": 90.6}, "sites": [["Li", "4i", 0.3323, 0, 0.3408], ["V", "2a", 0, 0, 0], ["O", "4i", 0.3382, 0, 0.8419], ["F", "2c", 0, 0, 0.5]], "relaxed_in": "r²SCAN+U (U = 1 eV on V)", "starting_structure": "a calculated one from the Materials Project"}, "ground_state": {"method": "r²SCAN+U", "program": "dft", "energy_above_hull_meV_per_atom": 4, "band_gap_eV": 1.13, "magnetic_order": "antiferromagnetic", "kind_of_order_is_decided_in_this_method": false}, "notes_on_the_results": {"notes": ["The remaining notes are on the crystal's structure and ground state.", "The crystal's structure is within 0.1 Å of space group P-3m1.", "The crystal's relaxation began in space group P-3m1 with 6 atoms in the primitive cell, and didn't keep that symmetry.", "The magnetic order is undecided, since the states that were compared may fill their orbitals differently."]}, "run_times": {"this_property": ["HSE06 single point with band energies (12 atoms, 72 k-points, bands at 5 k-points, spin-polarised): 29 s on 16 vCPUs (Intel Xeon)."]}}